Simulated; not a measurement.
{"material": "Pm-3m LaSn₃(110) on I4/mcm Co₂B(101)", "family": "joints between two conductors", "design": {"substrate": "Co2B", "film": "LaSn3", "fit": 1}, "method": "One abrupt interface between two stoichiometric slabs in vacuum, at 0 K, with the film strained to the substrate. Indices are on the axes of each space group's standard setting. Each crystal was relaxed beforehand in r²SCAN+rVV10 in VASP. The learned potential PET-MAD ranked its faces and endings, and with D3 chose the arrangement, and but for magnetic metals and some other magnets set the film's thinning and inner displacements and each slab's far face, which DFT holds as they are. r²SCAN+rVV10 in our DFT code (PAW, 480 eV, dipole correction) relaxed up to 6 Å on each side of the interface, and the same atoms of each slab alone, for up to three pairs of endings. The values are those of the pair with the highest work of separation less the cost of its two cuts, which is the potential's less what the bare slabs gain in DFT.", "check_against_measurements": {"summary": "The works were compared with published values for 30 pairs. The 6 pairs of solid elements, whose values rest on estimated surface energies, were 0.27 J/m² off (root mean square), but the 24 of a metal on a carbide, nitride or boride, mostly measured as liquid drops and then raised by 28% (the median by which the solid metals' calculated surface energies exceed their liquids' measured surface tensions), were 1.3 J/m² too high on average, and their differences hardly beat predicting none (1.15 against 1.26 J/m²). The work functions of 41 faces, nearly all of elements, were 0.31 eV off, and 0.11 eV too low on average. Works between other compounds, and the distance, are unchecked. About a fifth of the library was added after this comparison: most of its magnets, ordered alloys and semimetals, every crystal of over 24 atoms, and those with Pr, Nd or a noble gas.", "properties": {"work of separation": {"bar": "missed, with an error in a change of 1.18 J/m², against a bar of 0.45 and 1.44 for predicting no change", "least_change_taken_as_resolved": "1.45 J/m²"}, "contact potential": {"bar": "missed, with an error in a change of 0.41 eV, against a bar of 0.30 and 0.82 for predicting no change", "least_change_taken_as_resolved": "0.45 eV"}}}, "warnings": ["Nothing tests how far the two crystals would react in time, or whether this interface could be grown. Other faces, endings or oxygen contents can give very different values."], "caution": "Some of these results are doubtful; see the notes after them.", "substrate": {"formula": "Co2B", "space_group": "I4/mcm", "lattice_lengths_A": [4.914, 4.914, 4.244], "face": "(101)", "cells_in_the_ending": 1, "outer_planes_before_relaxing": "CoB, Co at 0.5 Å, CoB at 1.7 Å, Co at 2.1 Å", "on_the_relaxed_bare_face": "each element's outermost atom lies at a depth of 0.0 Å for Co and 0.3 Å for B", "bare_work_function_eV": 4.51}, "film": {"formula": "LaSn3", "space_group": "Pm-3m", "lattice_lengths_A": [4.781, 4.781, 4.781], "face": "(110)", "cells_in_the_ending": 1, "outer_planes_before_relaxing": "Sn, LaSn at 1.7 Å (the cut goes through a plane of Sn₂, and leaves it partly filled, with Sn)", "on_the_relaxed_bare_face": "each element's outermost atom lies at a depth of 0.0 Å for Sn and 1.5 Å for La", "note": "The lattice lengths are the unstrained crystal's, and the bare levels the strained film's.", "bare_work_function_eV": 4.18}, "fit": "1 cell of LaSn₃(110) on 2 of Co₂B(101), with [001] along [010], in 31.9 Å² and 58 atoms; the film is strained by +2.8% and −4.0% in the plane and +0.3% along its normal", "values": {"work_of_separation_J_per_m2": 2.73, "shortest_distance_across_A": 2.39, "contact_potential_eV": -0.33}, "standard_errors": {}, "definitions": {"work_of_separation_J_per_m2": "The energy to part the interface into two relaxed slabs, with the film still strained.", "shortest_distance_across_A": "The shortest distance between an atom of the substrate and one of the film.", "contact_potential_eV": "The film's work function less the substrate's, on the bare faces that join."}, "search": ["the learned potential PET-MAD, with D3's dispersion, relaxed 32 placings of 3 pairs of endings, and has a work of separation of 2.82 J/m² for this one", "Co₂B ends, before relaxing and in one cell of its face, in CoB, Co at 0.5 Å, CoB at 1.7 Å, Co at 2.1 Å", "LaSn₃ ends, before relaxing and in one cell of its face, in Sn, LaSn at 1.7 Å (the cut goes through a plane of Sn₂, and leaves it partly filled, with Sn)", "the potential has no spin, and was given Ni in place of Co", "in the search, ferromagnetic Co₂B kept its bulk's structure throughout"], "other_endings": ["in the same DFT with LaSn₃ ending in Sn₂, LaSn at 1.7 Å, which ranks 0.17 J/m² behind: contact potential −0.28 eV and work of separation 2.53 J/m², with a bare work function of 4.23 eV for LaSn₃ and Sn–B nearest across (its joined cell's furthest atom, of Sn, moved 1.12 Å)", "in the same DFT with LaSn₃ ending in LaSn, Sn₂ at 1.7 Å, which ranks 0.23 J/m² behind: contact potential −1.13 eV and work of separation 2.46 J/m², with a bare work function of 3.38 eV for LaSn₃ and Sn–B nearest across (its joined cell's furthest atom, of Sn, moved 2.36 Å; less sure, for a rearranged joined cell)"], "bonding": "shortest distance across 2.39 Å (Sn–B, the film's atom first); contacts within 1.17 times their covalent radii and 0.7 Å of both atoms' shortest: Sn–B 6.3 per nm² at 2.39–2.54 Å, Sn–Co 31.3 per nm² at 2.43–3.06 Å", "structure": {"cell_A": [[-2.965, 3.918, 0.0], [-5.177, -3.918, 0.0], [0.0, 0.0, 38.4]], "symbols": "Co B Co Co B Co Co B Co Co B Co Co B Co Co B Co Co B Co Co B Co Co B Co Co B Co Co B Co Co B Co Co B Co Co B Co Sn La Sn Sn Sn La Sn Sn Sn La Sn Sn Sn La Sn Sn", "substrate_atoms": 42, "positions_from_the_learned_potential_A": [[-7.17, -0.3, 7.0], [-2.06, 1.52, 7.26], [-5.2, -1.89, 7.52], [-1.13, 0.18, 8.61], [-3.17, 0.68, 8.87], [-2.13, 2.51, 9.13], [-5.31, -1.97, 10.21], [-4.27, -0.15, 10.47], [-2.24, 0.35, 10.74], [-2.24, 2.43, 11.82], [-5.38, -0.99, 12.08], [-5.45, -3.08, 12.34], [-2.34, 0.27, 13.42], [-6.48, -1.83, 13.69], [-4.45, -1.32, 13.95], [-5.55, -3.17, 15.03], [-2.41, 1.26, 15.29], [-6.55, -0.84, 15.55], [-4.55, -1.4, 16.64], [-3.52, 0.42, 16.9], [-1.48, 0.92, 17.16], [-3.1, -0.3, 7.0], [-3.17, -2.4, 7.26], [-4.1, 2.02, 7.52], [-5.2, 0.18, 8.61], [-4.27, -3.23, 8.87], [-3.24, -1.41, 9.13], [-4.2, 1.94, 10.21], [-0.2, -0.15, 10.47], [-6.31, 0.35, 10.74], [-3.34, -1.49, 11.82], [-1.31, -0.99, 12.08], [-4.34, 0.83, 12.34], [-6.41, 0.27, 13.42], [-2.41, -1.83, 13.69], [-3.34, 2.59, 13.95], [-4.45, 0.75, 15.03], [-3.52, -2.66, 15.29], [-2.48, -0.84, 15.55], [-3.45, 2.51, 16.64], [-4.62, -3.5, 16.9], [-5.55, 0.92, 17.16], [-0.75, 0.39, 31.4], [-6.01, -0.52, 29.9], [-3.46, 1.42, 30.44], [-3.27, -1.53, 28.22], [-0.78, 0.35, 28.41], [-3.4, 1.46, 26.62], [-5.99, -0.52, 26.66], [-0.64, 0.46, 25.01], [-3.23, -1.5, 25.01], [-5.98, -0.49, 23.37], [-3.38, 1.45, 23.39], [-3.38, -1.59, 21.61], [-0.63, 0.45, 21.77], [-3.45, 1.41, 20.23], [-6.31, -0.95, 18.62], [-2.57, -1.0, 18.46]], "relaxed_positions_A": [[-7.17, -0.3, 7.0], [-2.06, 1.52, 7.26], [-5.2, -1.89, 7.52], [-1.13, 0.18, 8.61], [-3.17, 0.68, 8.87], [-2.13, 2.51, 9.13], [-5.31, -1.97, 10.21], [-4.27, -0.15, 10.47], [-2.24, 0.35, 10.74], [-2.24, 2.43, 11.82], [-5.38, -0.99, 12.08], [-5.45, -3.08, 12.34], [-2.34, 0.26, 13.43], [-6.48, -1.83, 13.68], [-4.44, -1.34, 13.95], [-5.56, -3.18, 15.03], [-2.44, 1.24, 15.36], [-6.56, -0.87, 15.56], [-4.57, -1.41, 16.67], [-3.52, 0.5, 16.79], [-1.46, 0.94, 17.13], [-3.1, -0.3, 7.0], [-3.17, -2.4, 7.26], [-4.1, 2.02, 7.52], [-5.2, 0.18, 8.61], [-4.27, -3.23, 8.87], [-3.24, -1.41, 9.13], [-4.2, 1.94, 10.21], [-0.2, -0.15, 10.47], [-6.31, 0.35, 10.74], [-3.34, -1.49, 11.82], [-1.31, -0.99, 12.08], [-4.34, 0.83, 12.34], [-6.41, 0.26, 13.42], [-2.4, -1.83, 13.67], [-3.33, 2.59, 13.95], [-4.44, 0.73, 14.98], [-3.54, -2.69, 15.33], [-2.47, -0.86, 15.55], [-3.45, 2.55, 16.74], [-4.61, -3.46, 16.84], [-5.52, 0.89, 17.07], [-0.73, 0.42, 31.46], [-5.99, -0.49, 29.95], [-3.44, 1.45, 30.5], [-3.25, -1.5, 28.28], [-0.76, 0.38, 28.47], [-3.38, 1.49, 26.67], [-5.97, -0.49, 26.72], [-0.62, 0.49, 25.07], [-3.21, -1.47, 25.07], [-5.94, -0.45, 23.41], [-3.36, 1.49, 23.41], [-3.37, -1.57, 21.62], [-0.66, 0.45, 21.81], [-3.5, 1.38, 20.2], [-6.37, -0.9, 18.62], [-2.61, -1.01, 18.41]], "largest_force_eV_per_A": 0.042}, "notes_on_the_results": {"warnings": ["The joined cell has rearranged, moving an atom of Sn in LaSn₃ by 1.5 Å, and another search could end elsewhere."]}, "run_times": ["structure search with the learned potential PET-MAD and D3 (58 atoms): 121 s on 16 vCPUs (AMD EPYC).", "r²SCAN+rVV10 relaxation of a slab in our DFT code, 7 runs (16 to 58 atoms): 42 to 1,180 s each on 16 vCPUs (AMD EPYC, Intel Xeon).", "r²SCAN+rVV10 single point of a slab in our DFT code, 7 runs (16 to 58 atoms): 22 to 659 s each on 16 vCPUs (AMD EPYC, Intel Xeon)."]}